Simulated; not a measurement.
{"formula": "Sr6InGa2", "space_group": "Immm", "property": "magnetic ground state among collinear orders", "method": {"name": "r²SCAN", "program": "dft", "known_error": "On metals with no moment on V to Ni or in an f shell in our tests, it told rightly whether a magnet has a net moment or is an antiferromagnet in 4 of 7, gave moments to 7 of 18 that have no magnetic order, and made weak magnets' moments several times too large. Its competing phases and elements may have used any of our builds. Put on one zero, their energies agreed within 0.13 meV per atom in nine of ten, but about one magnetic run in fifty ended in another state."}, "notes": ["The moments are spins alone, and a site's is that within a sphere whose radius is about 0.4 of its atom's shortest bond.", "A label such as Sr1 counts that element's sites, in the structure's order.", "The polarisation is averaged over about 0.1 eV."], "caution": "Some of these results are doubtful; see the notes after them.", "structure": {"cell": {"a": 10.691, "b": 11.104, "c": 11.705}, "sites": [["Sr", "8l", 0, 0.1861, 0.2486], ["Sr", "8m", 0.3174, 0, 0.3357], ["Sr", "8n", 0.2766, 0.1772, 0], ["In", "2a", 0, 0, 0], ["In", "2c", 0.5, 0.5, 0], ["Ga", "4g", 0, 0.3231, 0], ["Ga", "4j", 0.5, 0, 0.1068]], "relaxed_in": "r²SCAN", "starting_structure": "a calculated one from the Alexandria database"}, "values": {"magnetic_order": "ferromagnetic", "kind_of_order_is_decided_in_this_method": true, "net_moment_μB_per_formula_unit": 0.34, "magnetisation_T": 0.011, "site_moments_μB": {"Sr1": 0.03, "In1": 0.11, "In2": 0.07, "Ga1": -0.24}, "spin_polarisation_at_fermi_level_percent": 7, "list_of_orders": [{"order": "parallel spins", "energy_meV_per_magnetic_atom": 0}, {"order": "spins opposed in all of the Ga1–Ga1 pairs at 3.93 Å and all at 7.18 Å", "energy_meV_per_magnetic_atom": 20}, {"order": "the ground state's order", "energy_meV_per_magnetic_atom": 24}]}, "ground_state": {"method": "r²SCAN", "program": "dft", "energy_above_hull_meV_per_atom": 35}, "notes_on_the_results": {"notes": ["By their coarse meshes of k-points, the list's energies can be several meV off.", "DFT often gives a metal weak moments that the real one lacks, so this one's may not be real.", "This is the lowest state found from ten collinear starts. The list's distances and energies, per magnetic atom, are from rougher runs with fewer k-points, on the structure relaxed from parallel spins. With the two compared states relaxed and with the full k-points, the best other state lies 11.7 meV per magnetic atom higher. The list leaves out further states, from +43 up. The atoms that count as magnetic here are half of the Ga."]}}